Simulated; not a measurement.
{"formula": "Sr2Au3Sb", "space_group": "Fmmm", "property": "optical response and colour of a metal", "method": {"name": "r²SCAN", "program": "dft", "known_error": "In our tests on 21 metals, its reflectance near 633 nm missed the measured one by 4 percentage points in the median, but by 19 to 28 in copper, TiN and AuAl₂, and in an earlier test by 38 in VN."}, "notes": ["The spectrum is that of independent particles, without local fields or spin–orbit coupling. The free electrons' damping isn't calculated, but taken as 0.1 eV. The transitions between bands are smeared by 0.1 eV, and their lifetimes, which would smooth peaks and dips, are left out.", "A reflectance is a flat surface's at normal incidence, and the colour is that of its mirror reflection in daylight. They and ε are means over polarisations. The film is free-standing and has that mean ε, and the sunlight is AM1.5G. The sphere is far smaller than the wavelength, and a value for a range is a mean over photon energy.", "r²SCAN puts the filled d bands of Au too high, so any transitions from them begin too low, in a true metal by some tenths of an eV.", "The lowest plasmon is taken as the first energy at which ε₁ rises through zero with an ε₂ under 2, or under 5 if that zero is sharp. The strongest peak of energy loss can lie far higher. Over 8 eV ε₁ often grazes zero, so the plasmon can be many eV wide, and another zero could have counted. Its energy hasn't been tested against measurement."], "values": {"unscreened_plasma_energy_of_free_electrons_eV": 3.21, "least_unscreened_plasma_energy_over_polarisations_eV": 0.9, "polarisation_of_plasmon_and_onset": "along c", "lowest_plasmon_eV": 9.1, "interband_onset_eV": null, "reflectance_percent": {"450 nm": 43, "550 nm": 45, "633 nm": 53, "650 nm": 53}, "permittivity_at_633_nm": {"ε1": -2.8, "ε2": 15}, "interband_ε2": {"0.5 eV": 12, "0.75 eV": 21, "1 eV": 22, "1.25 eV": 22, "1.5 eV": 20, "2 eV": 14, "3 eV": 8.2, "5 eV": 6.0}, "plasmonic_quality_−ε1/ε2_at_633_nm": 0.19, "colour_CIELAB": {"L*": 75, "a*": 3, "b*": 5, "C*": 6}, "sunlight_absorbed_by_an_opaque_piece_percent": 50, "daylight_through_a_10_nm_film_percent": 38, "width_of_hyperbolic_range_eV": 0.15, "absorption_of_a_small_sphere_in_water_um2_per_um3": {"400 to 700 nm": 22, "700 to 1350 nm": 4.3}, "mean_interband_ε2_from_800_to_2500_nm": 21}, "structure": {"cell": {"a": 8.211, "b": 9.533, "c": 16.496}, "sites": [["Sr", "8f", 0.25, 0.25, 0.25], ["Sr", "8g", 0.2352, 0, 0], ["Au", "8i", 0, 0, 0.1676], ["Au", "16m", 0, 0.2492, 0.0833], ["Sb", "8i", 0, 0, 0.336]], "relaxed_in": "r²SCAN", "starting_structure": "a calculated one from the Alexandria database"}, "ground_state": {"method": "r²SCAN", "program": "dft", "energy_above_hull_meV_per_atom": 43, "magnetic_order": "none"}, "notes_on_the_results": {"notes": ["The free electrons' plasma energy is 3.21 eV (0.9 along a, 3.8 along b and 3.9 along c). The plasmon is given for light polarised along c, where the crystal conducts best. That polarisation's ε₁ first rises through zero at 0.78 eV, but with an ε₂ of 27 that is too damped to count as a plasmon. The lowest zero that is sharp, or has little loss, is the plasmon at 9.10 eV.", "Up to 8 eV, the mean ε₂ of the transitions between bands has a local peak of 25 at 1.1 eV. For light polarised along c, the ε₂ of the transitions between bands is already over 1 at 0.3 eV, the lowest energy that is looked at, so no onset is given. A clear window, in which it stays under 1 just above the plasmon, is looked for only where the plasmon lies under 5 eV.", "At 633 nm, by axis, ε is 5.1 + 13i along a, −8.0 + 18i along b and −5.4 + 14i along c. Depending on the polarisation, it reflects 41% along a, 62% along b and 57% along c, a contrast of 21 points.", "The absorption of a small sphere of it in water has no strong, clear peak between 0.5 and 5 eV, but rises to 62 μm² per μm³ by 5 eV. The sphere's plasmon needs ε₁ near −3.5 and a small ε₂.", "From 0.3 eV, the lowest energy that is looked at, to 0.45 eV the crystal is hyperbolic: ε₁ is negative for one polarisation and positive for another, and in both larger in size than ε₂. The loss matters least at 0.35 eV, where ε is 7.6 + 3.3i along a, −70 + 37i along b and −81 + 37i along c. Its upper end is set by the negative ε₁, and just beyond it ε is −26 + 28i along c."]}, "run_times": {"this_property": ["r²SCAN single point with independent-particle optics (12 atoms, 192 k-points, 48-point k-mesh for the optics, 202 bands, k·p interpolation between the k-points): 86 s on 4 vCPUs (AMD EPYC)."]}}